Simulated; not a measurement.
{"what": "the Si 2p and O 1s XPS lines at a defect", "defect": "a vacancy of O", "place": "2.5 Å into the amorphous SiO₂ from interface 2, Si(111) under SiO₂", "stack": "SiO₂ on Si(111)", "series": ["XPS lines: the O vacancy in a stack of SiO₂ on Si(111), by its depth at interface 2, Si(111) under SiO₂"], "model": "The clean cell has 273 atoms and is 11.5 × 13.3 Å in the plane. It repeats 18 Å of Si and 12 Å of amorphous SiO₂, with no vacuum. In the plane the Si has r²SCAN's lattice constant (a = 5.444 Å). The film is one small, fully bonded network of about 2.3 g/cm³, which stands in for the glass. The channel's atoms with one, two and three bonds to O number 10, 1 and 0 at interface 1, and 10, 0 and 0 at interface 2. The cell is one of 48 networks that were annealed by switching bonds under a model of springs, with six H atoms on chosen sorts of site. The learned potential PET-MAD relaxed the lowest, and r²SCAN chose among eight for a low energy, a clean gap, a small field in the channel and a usual density. The cell was aged until 47 anneals and pushes with PET-MAD proposed nothing that r²SCAN put 0.01 eV lower. r²SCAN then relaxed its atoms and its period. A real interface has many local structures, and this is only one.", "method": "XPS binding energies by ΔSCF in VASP 6.6.1, with plane waves to 420 eV and PAW potentials, in the screened hybrid HSE06, the meta-GGA r²SCAN and the GGA PBEsol, each self-consistent. A binding energy is the total energy with one core electron taken from one atom, less the ground state's, with the atoms held. The valence electrons relax about the hole. The hole is spherical and has no spin, and the other core electrons are frozen, so there are no multiplets, spin–orbit splittings, satellites or widths. The structures were relaxed beforehand in our DFT code's HSE06. The runs have the one k-point (¼, ¼, ¼). The electron leaves the cell, and the hole's periodic images are removed by this study's own solution of Komsa and Pasquarello's model, with the layers' calculated optical permittivities. That leaves a lone hole at its nearest interface, with the thick layer on each side going on for ever, and with any layer of under 8.5 Å between them as it is. No layer has free carriers. The defect has the lowest form that a search found near its site, from starts that were built by rule or proposed by learned potentials. It's named as it was built, and its bonds show what it became. Only a few of the added and near atoms have a hole. Most near ones were picked for a bond to an added atom or for the largest change of their potential in our DFT code, so they aren't typical. Each charge has the spin that a search for lower electronic states found in our DFT code, and keeps it with the hole. Of the charges that stayed at the defect, those given are up to three that HSE06 has lowest as the Fermi level crosses the gap of Si, with the one at its top, and the neutral one of a bare O vacancy. None under −4 was tried, and those over +4 only for some impurities and added protons. The defect's own images are removed by that model too, with static permittivities, and its cell is lined up with the clean stack at the far atoms. The PAW files are H, O and Si_GW. VASP's warning from BRMIX comes once, as a charged cell's run starts from neutral atoms' densities, and is harmless there. Where mixing didn't settle, a run went on by direct minimisation, and any error from FEXCP is that first try's.", "known_errors": "Against measurements, this study's HSE06 values (r²SCAN's at metals) were off on average by 0.32 eV (28.4%) in 55 shifts of atoms at interfaces or defects (with the right sign in 50 of the 51 of 0.3 eV or more), 0.33 eV (12.1%) in 16 shifts between layers (with the right sign in 16 of the 16 of 0.3 eV or more) and 0.42 eV (42% of a typical shift of 1 eV) in 38 lines counted from another element's or from a metal's Fermi level. Our marks are 25% with nine right signs in ten for each of the first two groups, and 0.5 eV for the third. By those, the first misses. Without GeO₂'s values, whose miss led us to change Ge's PAW file, the first group was 0.29 eV (26.6%) off, and the first misses. 49 more measured values have no calculated one. A measured peak's assignment to a bonding is itself often inferred, and some were measured on another shell, as Ga's and Ge's 3d. Of the shifts in the first two groups, Si's 36 were 0.20 eV (10.8%) off; O's 12 were 0.50 eV (32.1%) off. As a test of the frozen core, HSE06's shifts between gas molecules were set against all-electron ΔSCF in PySCF: Si 2p was, on average over 5 shifts, 0.26 eV (12%) too large; O 1s was, on average over 15 shifts, 0.02 eV (1%) off. In r²SCAN, a cell of twice the area moved six shifts in three clean stacks by up to 0.04 eV (4% of a shift of 1 eV), and a 4 × 4 mesh of k-points by up to 0.01. A shift between two layers includes this model's interface dipole. Its error can only be judged from the band offsets, which have the functional's own error too. In our DFT code's HSE06 its barrier for holes from Si into amorphous SiO₂, as a mean over its interfaces, is 0.90 eV (20%) under the median of 4 laboratories' measurements. Over this study's defects the size checks average 0.02, 0.03 and 0.07 eV at charges 0, ±1 and ±2 (about 9, 3 and 6% of the initial-state changes), though far-reaching forms have none. At ±3 and ±4, where few have one, the correction for the defect's images averages 0.4 eV (25%). No higher charge has one, so those are the least sure. ", "conventions": "A shift is positive where the binding energy is higher, and counts from a layer's mean line in the clean stack: Si 2p from that of the Si and O 1s from that of the amorphous SiO₂. A mean line is that of the layer's regular inner atoms, with their mean initial state and the mean screening of up to three of them. A shift's initial-state part is that of the core's Kohn–Sham level in the ground state, and its final-state part is the rest, which comes from how the hole is screened. Each binding energy is calculated as a difference from the same line in a gas, and put on an absolute scale by the measured Si 2p at 107.3 eV in SiH₄ (as given in Ozaki, arXiv:1607.05544, 2016) and O 1s at 539.9 eV in H₂O (as given in Huang, J. Chem. Theory Comput., 20, 7990, 2024). A shift uses no measured value. The valence edge of Si is its bulk's, at the layer's middle in the clean stack, in each functional's own bands, and a crystal's includes spin–orbit coupling. Its distance from this cell's last filled level is our DFT code's, with r²SCAN's for PBEsol. A measurement from the Fermi level is higher by that level's height over the edge. An IAO charge is an atom's charge in our DFT code's intrinsic atomic orbitals, in HSE06, without the hole. Atoms keep their numbers in the clean stack. A depth counts from the plane that divides two layers, which an interface's own atoms can lie on either side of. Both interfaces are Si(111) under SiO₂. Added atoms follow the last. A change is an atom's binding energy with the defect, less its own in the clean stack. Places in Å count from the defect's centre, with z across the layers. A size check is what a cell of twice the area, relaxed again, would add to a line's initial-state part, going by the potential at that atom in our DFT code's HSE06. The values don't include it.", "mean_lines_of_the_clean_stack": [{"line": "Si 2p", "layer": "Si", "inner_atoms": 96, "of_which_a_hole_counts_in_the_mean": 1, "shift_eV": "the zero", "Si 2p binding energy from the valence edge of Si, eV": {"HSE06": 99.15, "r²SCAN": 99.3, "PBEsol": 99.62}, "standard_deviation_of_their_initial_state_shifts_in_PBEsol_eV": 0.06, "slope_of_the_layer's_initial_state_shifts_along_z_in_PBEsol_eV_per_nm": 0.0, "part of the line that is screening by the other layers, in the continuum model, eV": 0.03}, {"line": "Si 2p", "layer": "amorphous SiO₂", "inner_atoms": 20, "of_which_a_hole_counts_in_the_mean": 3, "shift_eV": {"HSE06": 3.85, "r²SCAN": 3.96, "PBEsol": 3.58}, "Si 2p binding energy from the valence edge of Si, eV": {"HSE06": 103.0, "r²SCAN": 103.26, "PBEsol": 103.21}, "standard_deviation_of_their_initial_state_shifts_in_PBEsol_eV": 0.15, "slope_of_the_layer's_initial_state_shifts_along_z_in_PBEsol_eV_per_nm": 0.16, "part of the line that is screening by the other layers, in the continuum model, eV": -0.21}, {"line": "O 1s", "layer": "amorphous SiO₂", "inner_atoms": 45, "of_which_a_hole_counts_in_the_mean": 3, "shift_eV": "the zero", "O 1s binding energy from the valence edge of Si, eV": {"HSE06": 532.16, "r²SCAN": 532.48, "PBEsol": 532.66}, "standard_deviation_of_their_initial_state_shifts_in_PBEsol_eV": 0.13, "slope_of_the_layer's_initial_state_shifts_along_z_in_PBEsol_eV_per_nm": 0.16, "part of the line that is screening by the other layers, in the continuum model, eV": -0.2}], "the_same_atoms_in_the_clean_stack": [{"atom": "Si168", "place": "2.4 Å into the amorphous SiO₂ from interface 2", "bonds_angstrom": {"O254": 1.601, "O272": 1.605, "O227": 1.614, "O238": 1.62}, "iao_charge": 1.83, "Si 2p shift, eV": {"HSE06": 3.39, "r²SCAN": 3.51, "PBEsol": 3.13}, "parts_of_PBEsol's_shift_eV": {"initial_state": 1.11, "final_state": 2.02}}, {"atom": "Si170", "place": "1.7 Å into the amorphous SiO₂ from interface 2", "bonds_angstrom": {"O196": 1.605, "O272": 1.612, "O202": 1.626, "O218": 1.631}, "iao_charge": 1.82, "Si 2p shift, eV": {"HSE06": 3.32, "r²SCAN": 3.43, "PBEsol": 3.06}, "parts_of_PBEsol's_shift_eV": {"initial_state": 1.2, "final_state": 1.86}}, {"atom": "O268", "place": "5.8 Å into the amorphous SiO₂ from interface 2", "bonds_angstrom": {"Si172": 1.61, "Si171": 1.615}, "bond_angles_degrees": [123], "iao_charge": -0.91, "O 1s shift, eV": {"HSE06": -0.26, "r²SCAN": -0.27, "PBEsol": -0.26}, "parts_of_PBEsol's_shift_eV": {"initial_state": -0.21, "final_state": -0.05}}], "with_the_defect": [{"charge": "0", "net_spin_moment_mu_B": 0, "Fermi levels at which our DFT code's HSE06 has it lowest of the charges that stayed at the defect, in eV over the valence edge of Si where that layer comes nearest, in a gap of 1.13 eV": [0.0, 1.13], "place": "2.5 Å into the amorphous SiO₂ from interface 2", "new_bonds_angstrom": {"Si168–Si170": 2.34}, "atoms_with_a_hole": [{"atom": "Si168", "which": "1.2 Å from the defect's centre", "place": "2.3 Å into the amorphous SiO₂ from interface 2", "bonds_angstrom": {"O254": 1.61, "O238": 1.63, "O227": 1.631, "Si170": 2.335}, "iao_charge": 1.39, "Si 2p shift, eV": {"HSE06": 2.7, "r²SCAN": 2.77, "PBEsol": 2.49}, "parts_of_PBEsol's_shift_eV": {"initial_state": 0.87, "final_state": 1.62}, "change_eV": {"HSE06": -0.69, "r²SCAN": -0.74, "PBEsol": -0.64}, "parts_of_PBEsol's_change_eV": {"initial_state": -0.24, "final_state": -0.4}, "size_check_eV": -0.02}, {"atom": "Si170", "which": "1.5 Å from the defect's centre", "place": "1.7 Å into the amorphous SiO₂ from interface 2", "bonds_angstrom": {"O196": 1.62, "O202": 1.641, "O218": 1.646, "Si168": 2.335}, "iao_charge": 1.38, "Si 2p shift, eV": {"HSE06": 2.68, "r²SCAN": 2.74, "PBEsol": 2.47}, "parts_of_PBEsol's_shift_eV": {"initial_state": 0.96, "final_state": 1.51}, "change_eV": {"HSE06": -0.64, "r²SCAN": -0.69, "PBEsol": -0.59}, "parts_of_PBEsol's_change_eV": {"initial_state": -0.24, "final_state": -0.35}, "size_check_eV": -0.03}, {"atom": "O268", "which": "3.4 Å from the defect's centre", "place": "5.8 Å into the amorphous SiO₂ from interface 2", "bonds_angstrom": {"Si172": 1.611, "Si171": 1.616}, "bond_angles_degrees": [124], "iao_charge": -0.91, "O 1s shift, eV": {"HSE06": -0.2, "r²SCAN": -0.21, "PBEsol": -0.22}, "parts_of_PBEsol's_shift_eV": {"initial_state": -0.14, "final_state": -0.08}, "change_eV": {"HSE06": 0.06, "r²SCAN": 0.05, "PBEsol": 0.05}, "parts_of_PBEsol's_change_eV": {"initial_state": 0.07, "final_state": -0.02}, "size_check_eV": 0.0}], "near_atoms_angstrom": {"Si168": [-1.21, 0.04, 0.25], "Si170": [0.91, 0.86, 0.79], "O254": [-1.27, -1.12, -0.87], "O196": [1.89, 1.3, -0.42], "O202": [1.71, -0.26, 1.69], "O238": [-2.11, 1.32, -0.2], "O227": [-1.86, -0.64, 1.58], "O218": [0.51, 2.19, 1.68], "Si150": [-1.77, -1.95, -2.15], "O268": [0.73, 0.49, -3.3], "O200": [1.74, -1.87, -2.61], "Si165": [3.38, 1.37, -1.02], "Si4": [-1.89, -0.73, 3.23], "Si172": [0.72, -1.09, -3.6], "O210": [-0.79, -1.61, -3.39], "Si1": [1.9, -0.64, 3.29], "Si188": [-3.62, 1.87, -0.06]}, "PBEsol's initial-state changes of the near atoms' lines, with no hole, eV": {"Si168 2p": -0.24, "Si170 2p": -0.24, "O254 1s": 0.04, "O196 1s": 0.11, "O202 1s": 0.04, "O238 1s": 0.08, "O227 1s": 0.0, "O218 1s": -0.03, "Si150 2p": 0.03, "O268 1s": 0.07, "O200 1s": 0.04, "Si165 2p": 0.09, "Si4 2p": -0.03, "Si172 2p": -0.01, "O210 1s": 0.0, "Si1 2p": 0.02, "Si188 2p": 0.06}}], "agreement_of_the_functionals_on_the_changes": {"margin": 0.1, "all methods": {"on_each_atom's_sign": {"agree": 2, "disagree": 0, "too_close_to_tell": 1}, "on_each_pair's_order": {"agree": 2, "disagree": 0, "too_close_to_tell": 1}}, "r²SCAN against HSE06": {"on_each_atom's_sign": {"agree": 2, "disagree": 0, "too_close_to_tell": 1}, "on_each_pair's_order": {"agree": 2, "disagree": 0, "too_close_to_tell": 1}, "mean_difference": -0.0367, "mean_absolute_difference_as_percent_of_the_mean_size": 7.9, "mean_absolute_difference_in_changes_between_atoms_as_percent_of_their_mean_size": 5.3}, "PBEsol against HSE06": {"on_each_atom's_sign": {"agree": 2, "disagree": 0, "too_close_to_tell": 1}, "on_each_pair's_order": {"agree": 2, "disagree": 0, "too_close_to_tell": 1}, "mean_difference": 0.03, "mean_absolute_difference_as_percent_of_the_mean_size": 7.9, "mean_absolute_difference_in_changes_between_atoms_as_percent_of_their_mean_size": 8.0}}, "median minutes for one hole on 32 CPUs, with each functional starting from the last one's orbitals": {"PBEsol": 5.6, "r²SCAN": 5.8, "HSE06": 21.5}, "run_times": ["single points of the ground state in VASP, in PBEsol, then r²SCAN, then HSE06, 2 runs (272 to 273 atoms): 1,902 to 3,846 s each on 32 vCPUs (AMD EPYC).", "single points with a core hole in VASP, in PBEsol, then r²SCAN, then HSE06, 13 runs (272 to 273 atoms): 1,648 to 2,790 s each on 32 vCPUs (AMD EPYC, Intel Xeon)."]}